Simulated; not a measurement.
{"material": "amorphous Ta₀.₆Hf₀.₄O₂.₃ on monolayer WS₂", "family": "amorphous insulators on monolayer channels", "design": {"channel": "WS2", "host": "Ta", "guest": "Hf", "share": 0.4, "nitrogen": 0}, "what": "one periodic stack of amorphous Ta₀.₆Hf₀.₄O₂.₃ and monolayer WS₂, with two interfaces", "formula": "Hf13Ta20W12H8O80S24", "method": "A stack is periodic, with one perfect trigonal prismatic sheet of 12 formula units between the two faces of a film of the insulator. The film was melted and quenched alone by the learned potential PET-MAD, with every mass set to 25 u, and four hydrogens on each face, which extra anions balance (two H₂O in an oxide). Restraints kept it within 21 Å, the anions apart, and each hydrogen on an anion near its face. That potential, with D3's dispersion, laid the sheet on the film and set the stack's height. Then r²SCAN+rVV10 relaxed its atoms for up to about eight steps at Γ, and r²SCAN at one other k-point lined up the sheet and the film's middle by the potentials at their atoms. The insulator's edges are medians over 6 cells of the glass alone, which PET-MAD quenched and r²SCAN relaxed. They are from PBE0 with 1/ε∞ of exact exchange, in one snapshot of PET-MAD's zero-point and 300 K vibrations. The sheet is cut from the 2H crystal, as r²SCAN+rVV10 relaxes that. Its edges are the free sheet's in HSE06, each moved as spin–orbit coupling moves r²SCAN's. The code is our DFT code, but for the crystal, the spin–orbit shifts and the glass's ε∞, which are VASP's.", "check_against_measurements": {"summary": "This method failed its check, against 20 barriers for holes by photoemission on MoS₂ and WS₂ of one or more layers. A change of insulator was 1.31 eV off (root mean square), where 0.5 was allowed and predicting no change gives 1.28. The values were 1.0 eV off, and the worst, one each of TiO₂ and ZnO, 2.5 eV. Three changes of channel on silica were 0.95 eV off, against 0.57. Six conduction edges by internal photoemission were from 0.4 eV too low to 1.4 eV too high. These figures are from before hydrogen was tethered to the anions in the melt. The channel's gap, which the barrier for electrons subtracts, is unchecked, as are the density, the permittivity and the bonds.", "properties": {}}, "caveats": ["The barriers rest on the dipoles of the film's faces, which the potential and the assumed amount of hydrogen set, and the standard errors leave that out. The potential feels no long-range field, and nothing keeps a film unpolarised. So a stack's barriers are for the film's middle, between faces whose own can differ by 2 eV. An insulator that is grown on a sheet may meet it quite differently, and its screening of the sheet's gap isn't included.", "A stack has a gap if r²SCAN gives it over 0.3 eV at its one k-point. The others are averaged in, and the mean is unsound if they are the majority.", "By our own rule, a cell is partly crystallised if its cations' strongest Bragg peak is over half a perfect crystal's. Glassy ones have 0.15 to 0.4 of it, and some lie between.", "The hybrid's gaps of these glasses can miss those of real films by about 2 eV either way. Silica's is 9.9 eV against a measured 8.9 (Afanas'ev and Stesmans, 2000).", "The quick quench leaves defects in some films, such as molecules of water, or silicon with under four anions."], "this_stack": {"electron_barrier_ev": 1.418, "hole_barrier_ev": 2.128, "r2scan_gap_at_one_k_point_ev": 2.494}, "mean_of_all_stacks": {"electron_barrier_ev": 1.111, "hole_barrier_ev": 2.431, "percent_with_a_gap": 100.0}, "partly_crystallised": false, "strongest_bragg_peak_of_the_cations": 0.316, "closest_pair_across_without_hydrogen": {"atoms": "S–O", "angstrom": 2.99}, "hydrogens_on_no_anion": 0, "oxygens_with_two_or_more_hydrogens": 1, "quench_ps": 13.8, "structure_from_learned_potential": {"lattice_angstrom": [[10.97, 0.0, 0.0], [-5.485, 9.5, 0.0], [0.0, 0.0, 25.131]], "sites_fractional": [["W", 0.1599, 0.6757, 0.0627], ["S", 0.8277, 0.3408, 0.9996], ["S", 0.8265, 0.3411, 0.1241], ["W", 0.3267, 0.0073, 0.0618], ["S", 0.9937, 0.6743, 0.9998], ["S", 0.9919, 0.6742, 0.1243], ["W", 0.16, 0.1742, 0.0615], ["S", 0.827, 0.841, 0.9993], ["S", 0.8255, 0.84, 0.1238], ["W", 0.3264, 0.5073, 0.0616], ["S", 0.9936, 0.1749, 0.9999], ["S", 0.9935, 0.1736, 0.1237], ["W", 0.4933, 0.8421, 0.0613], ["S", 0.1592, 0.5096, 0.0014], ["S", 0.1605, 0.5075, 0.1244], ["W", 0.4937, 0.3409, 0.0616], ["S", 0.1601, 0.0076, 0.9995], ["S", 0.1599, 0.0082, 0.1238], ["W", 0.6605, 0.6742, 0.0612], ["S", 0.327, 0.341, 0.9997], ["S", 0.3271, 0.3415, 0.1236], ["W", 0.8266, 0.0072, 0.0616], ["S", 0.4929, 0.6739, 0.9993], ["S", 0.4929, 0.6748, 0.1224], ["W", 0.6603, 0.1743, 0.0617], ["S", 0.3258, 0.8406, 0.9997], ["S", 0.3278, 0.8421, 0.1243], ["W", 0.8267, 0.5073, 0.0616], ["S", 0.4934, 0.1742, 0.9996], ["S", 0.4936, 0.1749, 0.1239], ["W", 0.9931, 0.8406, 0.0617], ["S", 0.6599, 0.5073, 0.9992], ["S", 0.6599, 0.5078, 0.1233], ["W", 0.9927, 0.3404, 0.0623], ["S", 0.6607, 0.0081, 0.9994], ["S", 0.6602, 0.0077, 0.1238], ["Ta", 0.5509, 0.5702, 0.4849], ["O", 0.4125, 0.1313, 0.6165], ["O", 0.9192, 0.96, 0.5236], ["Hf", 0.1783, 0.6761, 0.5538], ["Ta", 0.5375, 0.5365, 0.2977], ["O", 0.2473, 0.8384, 0.5059], ["O", 0.6316, 0.1277, 0.655], ["O", 0.2926, 0.8186, 0.2963], ["O", 0.3017, 0.6761, 0.387], ["O", 0.3811, 0.0094, 0.7064], ["O", 0.1583, 0.7626, 0.7246], ["Ta", 0.6062, 0.0858, 0.5033], ["O", 0.9008, 0.7065, 0.4411], ["Ta", 0.7855, 0.5545, 0.577], ["O", 0.4445, 0.2931, 0.6985], ["O", 0.1214, 0.0282, 0.7383], ["Ta", 0.4366, 0.0101, 0.7751], ["Hf", 0.7072, 0.0034, 0.6965], ["Ta", 0.1627, 0.3394, 0.296], ["O", 0.8863, 0.6344, 0.728], ["O", 0.285, 0.5633, 0.5543], ["Ta", 0.5186, 0.364, 0.7767], ["O", 0.1463, 0.1682, 0.3225], ["Ta", 0.9148, 0.9214, 0.6009], ["Ta", 0.8623, 0.665, 0.3631], ["O", 0.3134, 0.8443, 0.814], ["Ta", 0.4317, 0.954, 0.6342], ["Hf", 0.1846, 0.4903, 0.4406], ["O", 0.3752, 0.5441, 0.6577], ["O", 0.1775, 0.378, 0.3723], ["O", 0.5728, 0.1753, 0.3427], ["Ta", 0.3486, 0.5049, 0.7298], ["O", 0.9083, 0.7947, 0.8225], ["O", 0.5134, 0.8625, 0.6672], ["O", 0.5882, 0.6159, 0.2279], ["O", 0.6883, 0.2597, 0.4492], ["O", 0.9451, 0.0742, 0.4296], ["Ta", 0.1939, 0.6678, 0.776], ["O", 0.1324, 0.5067, 0.2904], ["O", 0.1024, 0.52, 0.6262], ["O", 0.5239, 0.6494, 0.3479], ["Ta", 0.9855, 0.3199, 0.7515], ["O", 0.5534, 0.9147, 0.3447], ["Hf", 0.5614, 0.3061, 0.3956], ["O", 0.7856, 0.1451, 0.5277], ["Hf", 0.0209, 0.6295, 0.6663], ["Hf", 0.23, 0.1837, 0.6875], ["O", 0.0638, 0.2752, 0.5721], ["O", 0.5098, 0.9726, 0.564], ["O", 0.2939, 0.2963, 0.6117], ["O", 0.5984, 0.3843, 0.5891], ["O", 0.6085, 0.0263, 0.7658], ["Hf", 0.5175, 0.7799, 0.4045], ["O", 0.6786, 0.7794, 0.4511], ["O", 0.785, 0.4662, 0.3866], ["Ta", 0.4338, 0.9861, 0.3357], ["Hf", 0.2027, 0.3001, 0.8386], ["O", 0.0324, 0.6119, 0.8239], ["O", 0.8524, 0.8353, 0.369], ["O", 0.3403, 0.9529, 0.398], ["O", 0.4195, 0.379, 0.8512], ["O", 0.4949, 0.3621, 0.3276], ["Hf", 0.9751, 0.1807, 0.5047], ["O", 0.6599, 0.3385, 0.7399], ["Hf", 0.9691, 0.981, 0.786], ["Ta", 0.2087, 0.4319, 0.6096], ["Ta", 0.8717, 0.6198, 0.7995], ["O", 0.4466, 0.17, 0.8059], ["O", 0.6872, 0.4874, 0.8212], ["O", 0.0517, 0.5081, 0.7234], ["O", 0.9943, 0.6521, 0.5808], ["O", 0.0411, 0.5342, 0.394], ["O", 0.406, 0.6076, 0.4588], ["O", 0.0828, 0.032, 0.6339], ["O", 0.3643, 0.6788, 0.7487], ["O", 0.7924, 0.9685, 0.6283], ["O", 0.8123, 0.4704, 0.6439], ["O", 0.353, 0.203, 0.4175], ["O", 0.5267, 0.5385, 0.7513], ["O", 0.011, 0.1882, 0.7968], ["O", 0.2224, 0.1044, 0.5264], ["O", 0.1602, 0.3708, 0.9016], ["O", 0.244, 0.8026, 0.6228], ["O", 0.8497, 0.7358, 0.6218], ["Hf", 0.6128, 0.2946, 0.661], ["O", 0.0734, 0.5484, 0.4912], ["O", 0.5928, 0.4939, 0.4292], ["O", 0.8763, 0.2042, 0.6992], ["O", 0.7349, 0.6015, 0.3067], ["O", 0.9508, 0.3135, 0.4514], ["Ta", 0.887, 0.877, 0.4436], ["O", 0.0177, 0.2496, 0.244], ["O", 0.0293, 0.7187, 0.3283], ["O", 0.5573, 0.9457, 0.4548], ["Ta", 0.8804, 0.4376, 0.4498], ["O", 0.1866, 0.458, 0.7916], ["O", 0.4313, 0.4038, 0.519], ["O", 0.8109, 0.4755, 0.5138], ["O", 0.1005, 0.9756, 0.4311], ["Hf", 0.162, 0.1829, 0.4038], ["O", 0.3035, 0.3089, 0.766], ["O", 0.3391, 0.4314, 0.2669], ["O", 0.6934, 0.6412, 0.5382], ["O", 0.8482, 0.3271, 0.7929], ["O", 0.1171, 0.0867, 0.8556], ["O", 0.806, 0.9325, 0.7426], ["O", 0.1734, 0.3065, 0.4677], ["O", 0.162, 0.3307, 0.6931], ["O", 0.4674, 0.151, 0.5061], ["Hf", 0.2752, 0.0044, 0.4688], ["Ta", 0.1644, 0.6531, 0.3345], ["Ta", 0.3841, 0.2372, 0.5613], ["O", 0.348, 0.0961, 0.2876], ["H", 0.5178, 0.6054, 0.2023], ["H", 0.2488, 0.0701, 0.2895], ["H", 0.4003, 0.1974, 0.2976], ["H", 0.9686, 0.1521, 0.2344], ["H", 0.7631, 0.3203, 0.7741], ["H", 0.1456, 0.4413, 0.9179], ["H", 0.4791, 0.4214, 0.8818], ["H", 0.1618, 0.0428, 0.874]]}, "structure_after_r2scan": {"lattice_angstrom": [[10.97, 0.0, 0.0], [-5.485, 9.5, 0.0], [0.0, 0.0, 25.131]], "sites_fractional": [["W", 0.0742, 0.6165, 0.0615], ["S", 0.7413, 0.2829, 0.9985], ["S", 0.7406, 0.2828, 0.1235], ["W", 0.2412, 0.9495, 0.061], ["S", 0.9081, 0.616, 0.9985], ["S", 0.9071, 0.6166, 0.1236], ["W", 0.0746, 0.1162, 0.0609], ["S", 0.7411, 0.7827, 0.9979], ["S", 0.7418, 0.7838, 0.1227], ["W", 0.2405, 0.4489, 0.0611], ["S", 0.9084, 0.1172, 0.9983], ["S", 0.9072, 0.1154, 0.1232], ["W", 0.4077, 0.7831, 0.061], ["S", 0.0736, 0.4501, 0.9994], ["S", 0.0743, 0.4495, 0.1239], ["W", 0.4076, 0.2825, 0.061], ["S", 0.0748, 0.9498, 0.9983], ["S", 0.0741, 0.9493, 0.1233], ["W", 0.5747, 0.6165, 0.0607], ["S", 0.2414, 0.2826, 0.9987], ["S", 0.2411, 0.2825, 0.1236], ["W", 0.7411, 0.9496, 0.0604], ["S", 0.4071, 0.6158, 0.9986], ["S", 0.4075, 0.616, 0.1231], ["W", 0.5743, 0.1162, 0.0608], ["S", 0.2406, 0.7824, 0.9987], ["S", 0.2415, 0.7834, 0.1237], ["W", 0.7412, 0.4495, 0.0609], ["S", 0.4075, 0.1161, 0.9984], ["S", 0.4078, 0.1161, 0.1235], ["W", 0.9077, 0.7829, 0.0606], ["S", 0.5743, 0.4493, 0.9984], ["S", 0.5744, 0.4494, 0.1232], ["W", 0.9075, 0.283, 0.0613], ["S", 0.5738, 0.9494, 0.9982], ["S", 0.5749, 0.9497, 0.1232], ["Ta", 0.5722, 0.587, 0.4861], ["O", 0.4409, 0.1492, 0.6171], ["O", 0.9436, 0.9751, 0.5242], ["Hf", 0.2042, 0.6917, 0.5543], ["Ta", 0.563, 0.5542, 0.2977], ["O", 0.2713, 0.856, 0.5069], ["O", 0.6598, 0.147, 0.6564], ["O", 0.3158, 0.8325, 0.2954], ["O", 0.3243, 0.6862, 0.3853], ["O", 0.4076, 0.0267, 0.7067], ["O", 0.1838, 0.7806, 0.7233], ["Ta", 0.6321, 0.1037, 0.5029], ["O", 0.9251, 0.7216, 0.4408], ["Ta", 0.8107, 0.5717, 0.5773], ["O", 0.4698, 0.3115, 0.6996], ["O", 0.1504, 0.0483, 0.7414], ["Ta", 0.4654, 0.0311, 0.7753], ["Hf", 0.7376, 0.0235, 0.6978], ["Ta", 0.1855, 0.3508, 0.2946], ["O", 0.9113, 0.6508, 0.7295], ["O", 0.313, 0.5804, 0.5554], ["Ta", 0.5464, 0.3827, 0.7776], ["O", 0.1711, 0.1807, 0.3224], ["Ta", 0.9418, 0.9386, 0.6016], ["Ta", 0.8863, 0.6814, 0.3619], ["O", 0.341, 0.8631, 0.8125], ["Ta", 0.4616, 0.972, 0.6348], ["Hf", 0.2067, 0.5035, 0.439], ["O", 0.4024, 0.5599, 0.6574], ["O", 0.1974, 0.3887, 0.3712], ["O", 0.5947, 0.1869, 0.3459], ["Ta", 0.3776, 0.5245, 0.7298], ["O", 0.9369, 0.8141, 0.8242], ["O", 0.5445, 0.8814, 0.6675], ["O", 0.6007, 0.6431, 0.2291], ["O", 0.7162, 0.2789, 0.4496], ["O", 0.968, 0.0883, 0.4297], ["Ta", 0.2209, 0.6871, 0.775], ["O", 0.1573, 0.5202, 0.2893], ["O", 0.1273, 0.5346, 0.6262], ["O", 0.5508, 0.6624, 0.3499], ["Ta", 0.0147, 0.3384, 0.752], ["O", 0.5725, 0.9259, 0.3448], ["Hf", 0.5852, 0.3225, 0.3963], ["O", 0.8121, 0.1635, 0.5271], ["Hf", 0.0444, 0.6436, 0.667], ["Hf", 0.2556, 0.2005, 0.689], ["O", 0.0902, 0.2901, 0.5718], ["O", 0.5387, 0.9934, 0.5642], ["O", 0.3189, 0.3114, 0.6129], ["O", 0.6244, 0.4013, 0.5892], ["O", 0.6374, 0.0476, 0.7664], ["Hf", 0.5392, 0.7945, 0.4048], ["O", 0.7005, 0.794, 0.4517], ["O", 0.8074, 0.4837, 0.3864], ["Ta", 0.4542, 0.9997, 0.336], ["Hf", 0.234, 0.3237, 0.84], ["O", 0.061, 0.6301, 0.8238], ["O", 0.8756, 0.8509, 0.3697], ["O", 0.3571, 0.9601, 0.3977], ["O", 0.449, 0.3993, 0.8526], ["O", 0.5249, 0.3802, 0.3276], ["Hf", 0.0003, 0.1965, 0.5044], ["O", 0.6856, 0.3543, 0.7406], ["Hf", 0.9988, 0.0025, 0.789], ["Ta", 0.2345, 0.4471, 0.61], ["Ta", 0.8996, 0.6389, 0.801], ["O", 0.4709, 0.1889, 0.8066], ["O", 0.7148, 0.505, 0.8223], ["O", 0.0788, 0.526, 0.7235], ["O", 0.0208, 0.6684, 0.5819], ["O", 0.0633, 0.5497, 0.3927], ["O", 0.4265, 0.6224, 0.4588], ["O", 0.1088, 0.0482, 0.6358], ["O", 0.3916, 0.698, 0.7476], ["O", 0.82, 0.9858, 0.6291], ["O", 0.8371, 0.4875, 0.6447], ["O", 0.3752, 0.2161, 0.4165], ["O", 0.5554, 0.5583, 0.752], ["O", 0.042, 0.2104, 0.7985], ["O", 0.2468, 0.1193, 0.5274], ["O", 0.1952, 0.4149, 0.898], ["O", 0.2764, 0.82, 0.6221], ["O", 0.8746, 0.752, 0.622], ["Hf", 0.6388, 0.3125, 0.6619], ["O", 0.102, 0.5678, 0.4903], ["O", 0.6131, 0.5077, 0.4312], ["O", 0.9059, 0.2242, 0.6992], ["O", 0.7612, 0.62, 0.3045], ["O", 0.9777, 0.3325, 0.4516], ["Ta", 0.9096, 0.8903, 0.4444], ["O", 0.0467, 0.2561, 0.2413], ["O", 0.0527, 0.734, 0.3272], ["O", 0.5801, 0.9625, 0.4546], ["Ta", 0.9066, 0.4569, 0.4496], ["O", 0.2159, 0.4781, 0.7903], ["O", 0.4541, 0.4202, 0.5207], ["O", 0.8387, 0.4946, 0.514], ["O", 0.1231, 0.99, 0.4324], ["Hf", 0.1836, 0.1963, 0.4029], ["O", 0.331, 0.3302, 0.7672], ["O", 0.3635, 0.4404, 0.2673], ["O", 0.7188, 0.6574, 0.5383], ["O", 0.8779, 0.3459, 0.7939], ["O", 0.145, 0.1109, 0.8592], ["O", 0.8379, 0.9559, 0.7445], ["O", 0.1972, 0.3212, 0.4671], ["O", 0.1887, 0.348, 0.6938], ["O", 0.4932, 0.1695, 0.5053], ["Hf", 0.2989, 0.0206, 0.4691], ["Ta", 0.1878, 0.6671, 0.3329], ["Ta", 0.4091, 0.2533, 0.562], ["O", 0.3733, 0.1131, 0.2878], ["H", 0.5248, 0.6178, 0.2042], ["H", 0.275, 0.0893, 0.289], ["H", 0.4274, 0.2149, 0.2975], ["H", 0.97, 0.1608, 0.2391], ["H", 0.7917, 0.3364, 0.7754], ["H", 0.1695, 0.4862, 0.9013], ["H", 0.5116, 0.4435, 0.8822], ["H", 0.1882, 0.0673, 0.8789]]}, "definitions": "The barrier for holes is the channel's valence edge less the insulator's, and that for electrons is the insulator's conduction edge less the channel's. By our own rule, the glass's valence edge passes over one filled level for every 20 anions, which in oxides usually puts it 0.2 to 0.7 eV under the highest, and with nitrogen can put it further. Its conduction edge passes over up to as many empty levels that are spread over fewer than ten atoms.", "run_times": ["r²SCAN and HSE06 on the channel in our DFT code, 2 runs (3 to 12 atoms): 22 to 28 s each on 16 vCPUs (AMD EPYC, Intel Xeon).", "melt, quench and vibrations of the glass with PET-MAD, 6 runs (99 atoms): 2,014 to 2,420 s each on 4 vCPUs (AMD EPYC).", "r²SCAN relaxation of the glass in our DFT code, 6 runs (99 atoms): 110 to 450 s each on 16 vCPUs (AMD EPYC, Intel Xeon).", "levels of the glass in our DFT code, once with HSE06 and twice with dielectric-dependent PBE0, 6 runs (99 atoms): 310 to 580 s each on 16 vCPUs (AMD EPYC, Intel Xeon).", "melt and quench of the film with PET-MAD, 16 runs (121 atoms): 1,759 to 2,041 s each on 4 vCPUs (AMD EPYC).", "relaxation of the sheet on the film with PET-MAD and D3, 16 runs (157 atoms): 430 to 992 s each on 4 vCPUs (AMD EPYC).", "r²SCAN+rVV10 relaxation of the stack in our DFT code, 16 runs (157 atoms): 80 to 158 s each on 16 vCPUs (AMD EPYC, Intel Xeon)."]}